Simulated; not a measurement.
{"formula": "CuCoO2", "space_group": "R-3m", "property": "lattice thermal conductivity", "of": {"temperature_K": 300}, "method": {"name": "the phonons' Boltzmann equation with three-phonon, four-phonon and isotope scattering, and wave-like tunnelling between branches, on forces from r²SCAN+U", "program": "The DFT code, phono3py 4.13 and FourPhonon 1.3, with our own scripts for the force constants", "known_error": "In our test of r²SCAN near 300 K on 44 crystals that are bonded in three dimensions, it lay typically 13% above single crystals' measured values and 50% above polycrystals', and one in ten was off by a factor of 2."}, "notes": ["The conductivity is a mean over directions, for the perfect lattice as it is at 0 K, whether or not that survives to this temperature.", "The force constants were fitted to the forces in 108 randomly displaced supercells, with Born charges found by perturbation theory with r²SCAN+U.", "The strongest bonds set the cubic forces' share, which says little of a loosely held atom.", "The carriers' medians are weighted by the heat that each mode carries, and that of the free path needn't be the product of the other two. These medians follow whichever modes still carry the heat, so more scattering can raise them.", "Branches are counted from the lowest at each wavevector.", "The phonons' mesh has 3,969 wavevectors, and a listed mode's share of the heat is that of all its equivalent wavevectors together. The modes nearest Γ also stand for the longer waves that the mesh misses, so their shares, and those of the lowest frequencies, depend on the mesh.", "The grains' walls are taken to scatter every phonon. The values by axis within one grain include tunnelling.", "The crystal is taken as perfectly ordered, and any mixing of its elements on one kind of site, as in a solid solution, would usually lower the conductivity, and greatly if their masses differ widely.", "Wavevectors q are in the reciprocal axes of the conventional cell.", "The remaining notes are on the crystal's structure and ground state.", "r²SCAN+U puts Cu's and Ag's filled d levels too high, so such a compound's gap is typically 0.8 to 1.5 eV too narrow, and can close."], "caution": "The crystal's structure or ground state is in some doubt; see the notes after the results.", "values": {"conductivity_W_per_m_K": 120, "conductivity_by_axis_W_per_m_K": {"a": 120, "b": 120, "c": 120}, "isotopically_pure_conductivity_W_per_m_K": 120, "conductivity_in_100_nm_grains_W_per_m_K": 46, "conductivity_by_axis_within_one_100_nm_grain_W_per_m_K": {"a": 48, "b": 48, "c": 43}, "frequency_below_which_heat_is_carried_in_100_nm_grains_cm-1": {"50%": 203, "90%": 335}, "percent_of_heat_by_the_lowest_three_branches_in_100_nm_grains": 44, "lattice_thermal_diffusivity_mm2_per_s": 40, "isochoric_heat_capacity_MJ_per_m3_K": 2.99, "heat_carriers": {"median_free_path_nm": 150, "median_speed_km_per_s": 4.2, "median_lifetime_ps": 30, "percent_of_heat_capacity_that_carries_half_the_heat": 2.6}, "frequency_below_which_heat_is_carried_cm-1": {"50%": 137, "90%": 286}, "percent_of_heat_by_frequency_cm-1": {"0 to 50": 22, "50 to 100": 23, "100 to 150": 10, "150 to 200": 18, "200 to 250": 12, "250 to 300": 8, "300 to 350": 4, "over 350": 4}, "percent_of_heat_by_branch": {"1": 21, "2": 16, "3": 30, "4": 15, "5": 13, "6": 4, "7 to 12": 1}, "modes_that_carry_the_most_heat": [{"branch": 1, "at": "q = (1/21, 0, 0)", "equivalent_wavevectors": 6, "frequency_cm-1": 16, "speed_km_per_s": 2.6, "lifetime_ps": 1900, "percent_of_heat": 3.2}, {"branch": 3, "at": "q = (1/21, 0, 0)", "equivalent_wavevectors": 6, "frequency_cm-1": 43, "speed_km_per_s": 6.3, "lifetime_ps": 250, "percent_of_heat": 2.4}, {"branch": 2, "at": "q = (1/21, 0, 0)", "equivalent_wavevectors": 6, "frequency_cm-1": 26, "speed_km_per_s": 4.0, "lifetime_ps": 540, "percent_of_heat": 2.0}, {"branch": 1, "at": "q = (0, 0, 1/3)", "equivalent_wavevectors": 2, "frequency_cm-1": 17, "speed_km_per_s": 2.5, "lifetime_ps": 2800, "percent_of_heat": 1.7}, {"branch": 2, "at": "q = (0, 0, 1/3)", "equivalent_wavevectors": 2, "frequency_cm-1": 17, "speed_km_per_s": 2.5, "lifetime_ps": 2800, "percent_of_heat": 1.7}, {"branch": 2, "at": "q = (1/21, 0, 1/3)", "equivalent_wavevectors": 6, "frequency_cm-1": 40, "speed_km_per_s": 4.6, "lifetime_ps": 330, "percent_of_heat": 1.5}, {"branch": 2, "at": "q = (0, 1/21, 1/3)", "equivalent_wavevectors": 6, "frequency_cm-1": 42, "speed_km_per_s": 4.7, "lifetime_ps": 300, "percent_of_heat": 1.4}, {"branch": 3, "at": "q = (0, 1/21, 1/3)", "equivalent_wavevectors": 6, "frequency_cm-1": 68, "speed_km_per_s": 8.3, "lifetime_ps": 91, "percent_of_heat": 1.4}], "heat_capacity_weighted_anharmonic_linewidth_percent_of_frequency": 1.1, "cubic_forces_at_classical_thermal_displacements_percent_of_harmonic": 14, "four_phonon_percent_of_heat_carrying_phonons_scattering": 12, "tunnelling_percent_of_conductivity": 0}, "structure": {"cell": {"a": 2.837, "c": 16.889}, "sites": [["Cu", "3a", 0, 0, 0], ["Co", "3b", 0, 0, 0.5], ["O", "6c", 0, 0, 0.1088]], "relaxed_in": "r²SCAN+U (U = 2.3 eV on Co)", "starting_structure": "a calculated one from the Materials Project"}, "ground_state": {"method": "r²SCAN+U", "program": "dft", "energy_above_hull_meV_per_atom": 0, "magnetic_order": "none"}, "notes_on_the_results": {"notes": ["The conductivity would be 22% higher without four-phonon scattering, and 3% lower in the relaxation-time approximation.", "Our own correction for the longest sound waves, which phono3py's mesh samples poorly, gives 9% of the conductivity.", "By the fitted force constants, the lowest optical mode at Γ is 145 cm⁻¹, moving the atoms mostly perpendicular to c, with 59% of its kinetic energy on Cu, 31% on Co and 10% on O; and the lowest mode of the waves that double the cell, at q = (0, 0, 3/2), is 62 cm⁻¹, moving the atoms mostly perpendicular to c, with 67% of its kinetic energy on Co and 33% on O. A mode can be low because its atoms are heavy, so these shares needn't show which atom is held most loosely.", "A separate calculation of its harmonic spectrum, by frozen waves, found no imaginary mode at its own wavevectors.", "The remaining notes are on the crystal's structure and ground state.", "One compound that might be among its lowest competing phases, Cu₅Co₁₉O₃₂ (structure by analogy, space group R3m, with 56 atoms in its primitive cell), went uncalculated, so the energy above the hull may be too low."]}, "run_times": {"this_property": ["Drawing of randomly displaced supercells: 1 s on 4 vCPUs (AMD EPYC).", "r²SCAN+U single point, 108 runs: from 17 s (16 atoms, 3×3×3 k-mesh) to 1.7 min (32 atoms, 3×3×3 k-mesh) on 4 vCPUs (Intel Xeon), summing to 76 min.", "r²SCAN+U single point, 4 runs (32 atoms): from 31 s (48 k-points) to 48 s (60 k-points) on 16 vCPUs (Intel Xeon), summing to 2.6 min.", "r²SCAN+U DFPT permittivity and Born charges with their ground state (4 atoms, 400 k-points, further k-points of its own for the field's response): 21 s on 4 vCPUs (Intel Xeon).", "phono3py and FourPhonon, phonon Boltzmann transport with three-phonon scattering and randomly sampled four-phonon processes, after a fit of force constants to given forces (4 atoms, 3,969 three-phonon q-points): 5.5 min on 16 vCPUs (AMD EPYC).", "Together these used 7.2 vCPU-hours."]}}